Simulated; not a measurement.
{"formula": "Ca2(O2)F2", "space_group": "C2/m", "property": "effective masses", "method": {"name": "r²SCAN without spin–orbit coupling or phonons, as the bare bands' conductivity masses, averaged over each edge's carriers at 300 K", "program": "The DFT code and BoltzTraP2 26.3.1", "known_error": "We have no test on bands as narrow as its holes', whose masses depend strongly on the functional, and whose real carriers often hop as small polarons, while in our tests the electrons' masses of 12 semiconductors were 8% off HSE06's."}, "notes": ["A carrier's mass is the harmonic mean over directions.", "The distance to the next band is the least at one k-point, among the states within 0.1 eV of the edge.", "Values are capped at 50 mₑ. A heavier mass is only rough, and the interpolation's noise can make it far too light.", "Coordinates of k are in the reciprocal axes of the conventional cell.", "The remaining notes are on the crystal's structure and ground state.", "The gap in r²SCAN is typically 20 to 30% too narrow, by our tests."], "structure": {"cell": {"a": 6.399, "b": 3.93, "c": 6.289, "beta": 97.87}, "sites": [["Ca", "4i", 0.2046, 0, 0.254], ["O", "4i", 0.4294, 0, 0.5849], ["F", "4i", 0.1573, 0, 0.8716]], "relaxed_in": "r²SCAN", "starting_structure": "a calculated one from the Open Quantum Materials Database"}, "values": {"electron_mass_mₑ": 1.5, "electron_masses_by_direction_mₑ": {"at 9° from [10−1]": 0.99, "along b": 1.1, "at 8° from [101]": 7.3}, "electron_density_of_states_mass_mₑ": 2.7, "effective_density_of_conduction_states_at_300_K_per_cm3": 1.1e+20, "conduction_bottom_at": "near k = (0.16, 0, −0.4)", "distance_to_the_next_conduction_band_eV": 1.62, "hole_mass_mₑ": 8.7, "hole_masses_by_direction_mₑ": {"along a": 4.0, "along b": 12, "normal to the ab plane": "over 50"}, "hole_density_of_states_mass_mₑ": 14, "effective_density_of_valence_states_at_300_K_per_cm3": 1.4e+21, "valence_top_at": "zone-boundary point k = (1, 0, 0)", "distance_to_the_next_valence_band_eV": 0.07}, "ground_state": {"method": "r²SCAN", "program": "dft", "energy_above_hull_meV_per_atom": 5, "magnetic_order": "none"}, "notes_on_the_results": {"notes": ["Holes, whose edge lies at the zone-boundary point k = (1, 0, 0): 3.98 mₑ along a, 11.5 along b and 180 normal to the ab plane, with a harmonic mean of 8.74. Their density-of-states mass, with all bands and valleys, is 14.3 mₑ. At the edge's own wavevector, the next band lies 0.13 eV lower. Among the states within 0.1 eV of the edge, that vertical distance falls to about 0.07 eV."]}, "run_times": {"this_property": ["r²SCAN single point with band energies, 6 runs (6 atoms, 108 k-points): from 5 s (bands at 1 k-point) to 14 s (bands at 320 k-points) on 4 vCPUs (AMD EPYC), summing to 60 s.", "BoltzTraP2, band interpolation and Boltzmann transport (6 atoms, 3 bands, 688 irreducible k-points): 19 s on 4 vCPUs (AMD EPYC).", "Together these used 5.3 vCPU-minutes."]}}